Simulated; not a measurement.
{"formula": "Rh2Sn", "space_group": "Pnma", "property": "orbital make-up of the electronic states", "method": {"name": "r²SCAN, with Löwdin's projections of the states", "program": "our DFT code", "known_error": "In our tests on 61 crystals, our DFT code and VASP agreed within 0.05 eV on a centre and 1 point on a share nine times in ten, but another choice of orbitals often changes a share by 10 to 60% of itself, and typically moves a centre by 0.1 eV, or by 0.3 for an early metal's d and 0.7 for a metal's p."}, "notes": ["Our DFT code projects the states on free atoms' orbitals, made orthogonal by Löwdin's method, and our own script averages over energy, so counts and shares are approximate.", "A shell's centre is the mean energy of the middle 80% of its filled states, over all its element's atoms, and its marks are the means around their 10% and 90% points. Its count includes its share of the bonds, so a formally empty shell has one too.", "Energies are from the Fermi level, and states are counted down to −12 eV, or −17 for Sn 5s and Sn 5p. A shell may have gaps between its marks, so its centre is a mean and needn't be a level. Weight in a distant band can pull a mark far out, and the centre too.", "Densities of states are of both spins, and are converged to about 5%, except beside narrow peaks and in dips. Those at the Fermi level are averaged over about 0.1 eV, so beside a steep edge they take in its tail.", "The rest of the states lies in shells that aren't named, such as most elements' outer s, or in no orbital, as between the atoms. Most metals' empty p shells aren't projected on, so their neighbours' counts and shares take in part of that weight.", "These states are calculated without spin–orbit coupling, which would split Sn 5p."], "caution": "The crystal's structure or ground state is in some doubt; see the notes after the results.", "structure": {"cell": {"a": 5.544, "b": 4.235, "c": 8.039}, "sites": [["Rh", "4c", 0.0463, 0.25, 0.2245], ["Rh", "4c", 0.1688, 0.25, 0.5694], ["Sn", "4c", 0.1907, 0.25, 0.8988]], "relaxed_in": "r²SCAN", "starting_structure": "a measured one from the Crystallography Open Database"}, "values": {"filled_shells": {"Rh 4d": {"electrons_per_atom": 8.4, "centre_eV": -2.43, "lower_mark_eV": -4.6, "upper_mark_eV": -0.7}, "Sn 5s": {"electrons_per_atom": 1.3, "centre_eV": -8.48, "lower_mark_eV": -10.0, "upper_mark_eV": -4.0}, "Sn 5p": {"electrons_per_atom": 2.5, "centre_eV": -4.2, "lower_mark_eV": -6.4, "upper_mark_eV": -1.7}}, "states_at_the_fermi_level_per_eV_per_atom": 0.55, "mean_states_per_eV_per_atom_in_ranges_from_the_fermi_level": {"−1.5 to 0 eV": 1.25, "−0.3 to 0 eV": 0.66, "0 to 0.3 eV": 0.66, "0 to 1.5 eV": 0.45}, "shares_at_the_fermi_level_percent": {"Rh 4d": 88, "Sn 5p": 6, "Sn 5s": 2, "the rest": 4}, "states_at_the_fermi_level_per_eV_per_atom_of_its_element": {"Rh 4d": 0.73, "Sn 5s": 0.034, "Sn 5p": 0.1}}, "ground_state": {"method": "r²SCAN", "program": "our DFT code", "energy_above_hull_meV_per_atom": 0, "magnetic_order": "ferromagnetic", "kind_of_order_is_decided_in_this_method": false}, "notes_on_the_results": {"notes": ["Within 1.5 eV of the Fermi level the density of states, per eV and atom and averaged over about 0.1 eV, is highest (1.73) at −1.20 eV. Within 1.5 eV of the Fermi level it is lowest (0.25) at +1.05 eV.", "The remaining notes are on the crystal's structure and ground state.", "The magnetic order is undecided, since the lowest states are too close to rank with confidence. DFT often gives a metal weak moments that the real one lacks, so this one's may not be real."]}, "run_times": {"this_property": ["Our DFT code, r²SCAN single point with density of states (12 atoms, 315 k-points, 1,536-point k-mesh for the density of states, spin-polarised): 67 s on 16 vCPUs (AMD EPYC)."]}}